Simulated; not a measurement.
{"formula": "TcBe8Al3", "space_group": "P3m1", "property": "optical response and colour of a metal", "method": {"name": "r²SCAN", "program": "dft", "known_error": "In our tests on 21 metals, its reflectance near 633 nm missed the measured one by 4 percentage points in the median, but by 19 to 28 in copper, TiN and AuAl₂, and in an earlier test by 38 in VN."}, "notes": ["The spectrum is that of independent particles, without local fields or spin–orbit coupling. The free electrons' damping isn't calculated, but taken as 0.1 eV. The transitions between bands are smeared by 0.1 eV, and their lifetimes, which would smooth peaks and dips, are left out.", "A reflectance is a flat surface's at normal incidence, and the colour is that of its mirror reflection in daylight. They and ε are means over polarisations. The film is free-standing and has that mean ε, and the sunlight is AM1.5G. The sphere is far smaller than the wavelength, and a value for a range is a mean over photon energy. The dip is the lowest clear local minimum from 390 to 750 nm, and its place is only rough.", "The lowest plasmon is taken as the first energy at which ε₁ rises through zero with an ε₂ under 2, or under 5 if that zero is sharp. The strongest peak of energy loss can lie far higher. Over 8 eV ε₁ often grazes zero, so the plasmon can be many eV wide, and another zero could have counted. Its energy hasn't been tested against measurement."], "values": {"unscreened_plasma_energy_of_free_electrons_eV": 3.13, "least_unscreened_plasma_energy_over_polarisations_eV": 1.81, "polarisation_of_plasmon_and_onset": "across c", "lowest_plasmon_eV": 19.59, "interband_onset_eV": null, "reflectance_percent": {"450 nm": 58, "550 nm": 56, "633 nm": 53, "650 nm": 54}, "permittivity_at_633_nm": {"ε1": 8.2, "ε2": 24}, "dip_in_reflectance": {"wavelength_nm": 400, "reflectance_percent": 51}, "interband_ε2": {"0.5 eV": 61, "0.75 eV": 45, "1 eV": 41, "1.25 eV": 38, "1.5 eV": 25, "2 eV": 23, "3 eV": 16, "5 eV": 13}, "colour_CIELAB": {"L*": 79, "a*": -3, "b*": -2, "C*": 4}, "sunlight_absorbed_by_an_opaque_piece_percent": 42, "daylight_through_a_10_nm_film_percent": 16, "width_of_hyperbolic_range_eV": 0.0, "absorption_of_a_small_sphere_in_water_um2_per_um3": {"400 to 700 nm": 10, "700 to 1350 nm": 3.7}, "mean_interband_ε2_from_800_to_2500_nm": 41}, "structure": {"cell": {"a": 4.424, "c": 7.052}, "sites": [["Tc", "1a", 0, 0, 0], ["Be", "1b", "1/3", "2/3", 0.0553], ["Be", "1b", "1/3", "2/3", 0.5499], ["Be", "3d", 0.164, 0.836, 0.3041], ["Be", "3d", 0.499, 0.501, 0.8097], ["Al", "1a", 0, 0, 0.6321], ["Al", "1c", "2/3", "1/3", 0.1059], ["Al", "1c", "2/3", "1/3", 0.4959]], "relaxed_in": "r²SCAN", "starting_structure": "a guess, made by putting other elements into another crystal's structure, and relaxing or resizing it with learned potentials"}, "ground_state": {"method": "r²SCAN", "program": "dft", "energy_above_hull_meV_per_atom": 0, "magnetic_order": "none"}, "notes_on_the_results": {"notes": ["The free electrons' plasma energy is 3.13 eV (3.6 across c and 1.8 along c). The plasmon is given for light polarised across c, where the crystal conducts best. That polarisation's ε₁ first rises through zero at 0.36 eV, but with an ε₂ of 96 that is too damped to count as a plasmon. The lowest zero that is sharp, or has little loss, is the plasmon at 19.59 eV.", "Up to 8 eV, the mean ε₂ of the transitions between bands has local peaks of 63 at 0.5 eV, 32 at 2.4 eV and 22 at 3.5 eV. For light polarised across c, the ε₂ of the transitions between bands is already over 1 at 0.3 eV, the lowest energy that is looked at, so no onset is given. A clear window, in which it stays under 1 just above the plasmon, is looked for only where the plasmon lies under 5 eV.", "At 633 nm, depending on the polarisation, it reflects 55% across c and 50% along c, a contrast of 5 points.", "The absorption of a small sphere of it in water has no strong, clear peak between 0.5 and 5 eV, but rises to 39 μm² per μm³ by 5 eV. The sphere's plasmon needs ε₁ near −3.5 and a small ε₂.", "From 2.40 eV to 3.25 eV, ε₁ is negative for one polarisation and positive for another, and that is the widest of several such stretches. But to count as hyperbolic it has to be larger in size than ε₂ in both, and no such range is 0.05 eV wide. Within that stretch it comes nearest at 2.78 eV, where ε is −7.5 + 18i across c and 9.2 + 22i along c."]}, "run_times": {"this_property": ["r²SCAN single point with independent-particle optics (12 atoms, 600 k-points, 68 bands, k·p interpolation between the k-points): 65 s on 4 vCPUs (Intel Xeon)."]}}